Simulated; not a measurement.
{"formula": "YPd4GaAl2", "space_group": "R-3m", "property": "plasma frequency and Fermi velocity", "method": {"name": "r²SCAN", "program": "The DFT code and BoltzTraP2 26.3.1", "known_error": "In our tests on 28 metals, its plasma frequencies missed the measured ones by 13% in the median and were mostly too high, most of all in the magnets Fe and FeSn, at 1.7 and 2.6 times the measured."}, "notes": ["BoltzTraP2 interpolated the bands from 438 irreducible k-points. The sums over the Fermi surface are at 300 K, without spin–orbit coupling. The plasma frequency is Drude's, unscreened. All electrons are taken to have one mean free path λ, which isn't calculated. Correlations that make electrons heavier are left out."], "values": {"plasma_frequency_eV": 5.31, "rms_fermi_velocity_1e5_m_per_s": 7.51, "resistivity_times_mean_free_path_1e-16_ohm_m2": 14.0, "lowest_plasma_frequency_eV": 4.4, "highest_plasma_frequency_eV": 5.71, "resistivity_times_mean_free_path_along_best_axis_1e-16_ohm_m2": 12.2, "resistivity_times_mean_free_path_along_worst_axis_1e-16_ohm_m2": 20.0}, "structure": {"cell": {"a": 4.279, "c": 25.405}, "sites": [["Y", "3a", 0, 0, 0], ["Pd", "6c", 0, 0, 0.1334], ["Pd", "6c", 0, 0, 0.4026], ["Ga", "3b", 0, 0, 0.5], ["Al", "6c", 0, 0, 0.2423]], "relaxed_in": "r²SCAN", "starting_structure": "a calculated one from the Alexandria database"}, "ground_state": {"method": "r²SCAN", "program": "dft", "energy_above_hull_meV_per_atom": 98, "magnetic_order": "none"}, "notes_on_the_results": {"notes": ["The plasma frequency is 5.71 eV in the ab plane and 4.40 along c, with a root mean square of 5.31. On their own k-mesh, these sums have 0.32 states per eV and atom at the Fermi level.", "The resistivity times λ is 12.2 × 10⁻¹⁶ Ω m² in the ab plane and 20.0 along c, with a harmonic mean of 14.0."]}, "run_times": {"this_property": ["r²SCAN single point with band energies (8 atoms, 392 k-points, bands at 66 k-points): 20 s on 4 vCPUs (Intel Xeon).", "r²SCAN single point with band energies, 4 runs (8 atoms, 392 k-points): from 6 s (bands at 169 k-points) to 11 s (bands at 320 k-points) on 16 vCPUs (AMD EPYC), summing to 33 s.", "BoltzTraP2, band interpolation and Boltzmann transport, 3 runs (8 atoms, 6 bands): from 13 s (66 irreducible k-points) to 17 s (438 irreducible k-points) on 4 vCPUs (AMD EPYC), summing to 43 s.", "Together these used 13 vCPU-minutes."]}}